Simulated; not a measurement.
{"material": "amorphous Al₆₇La₂₆Si₇ oxide", "family": "silicate glasses and oxynitrides", "design": {"base": "Al", "second": "Si", "second_percent": 7, "third": "La", "third_percent": 26, "fourth": null, "fourth_percent": 0, "nitrogen": 0}, "nominal_atomic_percent": {"Al": 26.43, "La": 10.26, "O": 60.55, "Si": 2.76}, "method": "One cell of this glass, which learned potentials quenched from the melt and DFT then relaxed. One cell's values scatter about the glass's. Springs kept the hot anions from pairing. So fast a quench leaves more disorder than a real glass has, and the composition may really crystallise or unmix. VASP then calculated the cells in r²SCAN+rVV10 at one k-point, without spin. A cell counts as relaxed if no force is over 0.15 eV/Å. A learned potential proposes how the ions follow a strain or a field, and directions in which it slides are pinned. That can leave one cell's modulus a fifth too high. The moduli are Voigt's averages, an upper bound. Neighbours are counted within 1.32 times the cation's usual distance to its three nearest anions, and their means are over the cations. The mean bond length averages each kind of bond's median. The formation energy is from the elements' crystals and molecules, whose runs had their own cutoff and k-meshes, with no correction. The electrons' responses are plain r²SCAN's. The spectrum is of independent electrons on a finer mesh, with the empty bands raised by HSE06's shift. Tauc's line is fitted where α is 30,000 to 200,000 per cm, and no gap is given where it ends well below the cells' lowest transitions. The index is at 633 nm, from ε∞ in a finite field, with that spectrum's dispersion.", "check_against_measurements": {"summary": "Against measurements on dense films and bulk glasses of oxides and oxynitrides, this method's mean error, and its root-mean-square error in a change, were: density 1% low and 5% (45 cases); Young's modulus 18% low and 21% (29 cases); index 1% high and 3% (34 cases); dielectric constant κ 3% low and 37% (76 cases); Tauc gap 13% low and 23% (31 cases, and 1 with no value). Over amorphous materials of all sorts, they were 1% high and 2% for 50 bond lengths, and 1% high and 13% for 53 coordination numbers. No formation energy or thermal conductivity was compared.", "properties": {"density": {"bar": "met", "least_change_taken_as_resolved": "12%"}, "Young's modulus": {"bar": "missed, with an error in a change of 21% (23% among films), against a bar of 11% and 64% for predicting no change", "least_change_taken_as_resolved": "26%"}, "refractive index": {"bar": "missed, with an error in a change of 4.1% among films, against a bar of 3.5% and 19% for predicting no change", "least_change_taken_as_resolved": "7%"}, "dielectric constant κ": {"bar": "missed, with an error in a change of 37% (45% among films), against a bar of 15% and 90% for predicting no change", "least_change_taken_as_resolved": "45%"}, "Tauc gap": {"bar": "missed, with an error in a change of 23%, against a bar of 9% and 39% for predicting no change", "least_change_taken_as_resolved": "26%"}, "mean bond length": {"bar": "missed, with an error in a change of 2.7% among films, against a bar of 2% and 22% for predicting no change", "least_change_taken_as_resolved": "4%"}, "mean coordination number": {"bar": "missed, with an error in a change of 13% (15% among films), against a bar of 10% and 69% for predicting no change", "least_change_taken_as_resolved": "17%"}}}, "atoms_in_the_cell": {"Al": 27, "La": 11, "O": 61, "Si": 2}, "density_g_per_cm3": 3.964, "youngs_modulus_gpa": 86.227, "mean_coordination": 4.825, "mean_bond_length_angstrom": 2.056, "formation_energy_ev_per_atom": -3.368, "static_dielectric_constant": 10.246, "refractive_index": 1.745, "tauc_gap_ev": 6.224, "bulk_modulus_gpa": 77.09, "shear_modulus_gpa": 32.822, "electronic_dielectric_constant": 2.994, "hse06_gap_between_levels_at_gamma_ev": 5.384, "failures": [], "structure_from_the_learned_potential": {"cubic_cell_side_angstrom": 11.134, "positions_angstrom": {"Al": [[2.27, 6.221, 0.737], [4.617, 9.417, 3.045], [2.054, 5.774, 7.657], [1.135, 9.11, 3.359], [5.013, 5.871, 7.245], [2.175, 0.107, 5.188], [10.425, 7.544, 1.423], [8.397, 10.181, 2.341], [6.637, 3.679, 11.018], [0.395, 8.316, 8.337], [2.6, 8.46, 9.765], [4.606, 4.396, 2.167], [4.871, 3.862, 5.086], [8.619, 1.748, 1.336], [7.787, 8.726, 0.149], [5.497, 1.923, 7.051], [3.705, 0.022, 0.444], [2.521, 1.996, 2.495], [6.012, 7.573, 5.242], [5.875, 8.59, 8.285], [5.192, 10.314, 5.948], [7.47, 4.826, 5.893], [8.05, 3.515, 8.484], [9.265, 3.089, 4.085], [10.424, 2.066, 9.932], [4.099, 2.485, 9.621], [10.201, 11.122, 4.773]], "La": [[7.209, 0.503, 9.564], [7.204, 6.49, 2.428], [10.312, 6.625, 5.236], [8.508, 6.682, 9.137], [2.921, 6.558, 4.277], [1.198, 3.268, 5.295], [10.873, 4.32, 1.73], [4.908, 6.121, 10.348], [3.177, 11.119, 8.29], [0.436, 10.579, 0.193], [5.777, 1.357, 3.153]], "O": [[7.427, 6.485, 5.167], [3.152, 7.481, 11.087], [0.643, 6.44, 1.197], [3.995, 2.187, 7.888], [1.309, 5.799, 6.048], [9.008, 2.163, 9.004], [4.653, 0.899, 10.291], [4.555, 6.844, 5.899], [5.803, 4.522, 6.465], [5.453, 10.484, 4.243], [3.707, 5.477, 8.236], [0.113, 9.068, 1.906], [5.404, 7.882, 3.602], [0.9, 9.855, 7.629], [10.45, 4.418, 4.356], [9.353, 7.772, 0.015], [1.348, 0.985, 6.603], [7.229, 2.097, 0.293], [1.363, 3.264, 2.761], [5.652, 0.154, 7.344], [7.171, 9.186, 9.395], [2.902, 9.024, 3.23], [6.03, 4.746, 1.143], [10.153, 7.5, 7.682], [0.042, 3.583, 10.39], [4.224, 8.841, 8.83], [10.116, 1.477, 0.431], [0.769, 10.464, 4.449], [9.307, 9.992, 3.814], [2.282, 4.939, 10.7], [3.434, 10.373, 6.043], [8.517, 10.408, 0.412], [6.157, 6.797, 8.26], [9.526, 6.537, 2.587], [1.288, 4.304, 8.255], [7.771, 4.507, 9.952], [8.459, 4.813, 7.358], [5.12, 3.734, 10.154], [4.11, 2.72, 2.081], [7.479, 8.754, 1.966], [6.731, 2.444, 8.126], [6.1, 8.874, 6.477], [2.297, 0.735, 1.29], [3.405, 5.664, 1.967], [6.783, 7.202, 11.12], [7.81, 3.489, 4.883], [1.902, 7.393, 8.343], [2.704, 1.356, 4.126], [4.801, 10.557, 1.685], [7.885, 0.717, 2.552], [5.292, 2.166, 5.331], [2.38, 2.469, 9.935], [2.706, 10.173, 10.475], [10.261, 1.705, 4.435], [0.82, 7.596, 4.137], [0.711, 8.711, 10.023], [5.458, 4.671, 3.663], [9.975, 0.01, 6.562], [8.917, 3.195, 2.317], [3.206, 4.262, 5.068], [0.12, 0.773, 8.989]], "Si": [[1.541, 3.845, 9.778], [0.157, 0.155, 7.448]]}}, "structure_relaxed_by_dft": {"cubic_cell_side_angstrom": 11.127, "positions_angstrom": {"Al": [[2.263, 6.222, 0.73], [4.617, 9.409, 3.04], [2.051, 5.771, 7.664], [1.135, 9.087, 3.35], [5.01, 5.855, 7.246], [2.17, 0.097, 5.177], [10.411, 7.541, 1.399], [8.368, 10.175, 2.338], [6.637, 3.687, 11.008], [0.398, 8.309, 8.339], [2.598, 8.474, 9.767], [4.608, 4.394, 2.163], [4.872, 3.859, 5.085], [8.609, 1.758, 1.333], [7.763, 8.721, 0.141], [5.509, 1.927, 7.053], [3.707, 0.04, 0.445], [2.521, 2.01, 2.5], [6.016, 7.57, 5.241], [5.86, 8.585, 8.275], [5.188, 10.311, 5.948], [7.472, 4.811, 5.884], [8.067, 3.506, 8.474], [9.254, 3.068, 4.086], [10.432, 2.058, 9.924], [4.104, 2.506, 9.615], [10.192, 11.097, 4.762]], "La": [[7.206, 0.489, 9.571], [7.197, 6.475, 2.439], [10.317, 6.614, 5.27], [8.5, 6.673, 9.138], [2.935, 6.544, 4.265], [1.2, 3.262, 5.305], [10.857, 4.331, 1.746], [4.892, 6.137, 10.35], [3.171, 0.014, 8.289], [0.449, 10.589, 0.211], [5.778, 1.355, 3.158]], "O": [[7.437, 6.477, 5.169], [3.147, 7.493, 11.094], [0.629, 6.435, 1.16], [4.003, 2.198, 7.883], [1.311, 5.806, 6.055], [9.029, 2.156, 8.98], [4.645, 0.919, 10.289], [4.565, 6.832, 5.9], [5.809, 4.516, 6.463], [5.452, 10.473, 4.241], [3.698, 5.455, 8.228], [0.103, 9.058, 1.903], [5.395, 7.873, 3.604], [0.912, 9.831, 7.6], [10.423, 4.405, 4.383], [9.348, 7.791, 11.116], [1.339, 0.982, 6.586], [7.216, 2.104, 0.301], [1.381, 3.299, 2.772], [5.646, 0.157, 7.346], [7.155, 9.178, 9.387], [2.902, 9.022, 3.233], [6.03, 4.752, 1.143], [10.154, 7.48, 7.674], [0.046, 3.578, 10.403], [4.211, 8.841, 8.818], [10.102, 1.474, 0.429], [0.765, 10.434, 4.45], [9.285, 9.975, 3.805], [2.292, 4.948, 10.679], [3.431, 10.374, 6.042], [8.467, 10.411, 0.414], [6.145, 6.794, 8.259], [9.505, 6.504, 2.536], [1.256, 4.31, 8.251], [7.801, 4.493, 9.952], [8.471, 4.803, 7.344], [5.123, 3.757, 10.145], [4.116, 2.717, 2.081], [7.457, 8.742, 1.958], [6.73, 2.449, 8.141], [6.097, 8.871, 6.475], [2.294, 0.748, 1.293], [3.404, 5.656, 1.956], [6.782, 7.19, 11.105], [7.8, 3.458, 4.889], [1.896, 7.374, 8.374], [2.687, 1.357, 4.124], [4.796, 10.547, 1.68], [7.895, 0.729, 2.563], [5.295, 2.161, 5.332], [2.38, 2.471, 9.92], [2.718, 10.183, 10.47], [10.261, 1.687, 4.421], [0.816, 7.556, 4.092], [0.714, 8.745, 10.014], [5.449, 4.679, 3.663], [9.968, 11.11, 6.551], [8.905, 3.202, 2.318], [3.208, 4.261, 5.081], [0.134, 0.756, 8.981]], "Si": [[1.538, 3.848, 9.775], [0.161, 0.138, 7.436]]}}, "run_times": ["melt and quench on the learned potential PET-MAD-S 1.6 (with VASP's single points, to correct its pressure), 6 runs (99 to 101 atoms): 3,152 to 4,025 s each on 4 vCPUs (Intel Xeon).", "r²SCAN+rVV10 relaxation in VASP, 6 runs (99 to 101 atoms): 250 to 1,156 s each on 16 vCPUs (AMD EPYC, Intel Xeon).", "r²SCAN response to a field in VASP, 4 runs (99 to 101 atoms): 849 to 3,050 s each on 16 vCPUs (AMD EPYC, Intel Xeon).", "r²SCAN+rVV10 force constants in VASP, 4 runs (99 to 101 atoms): 585 to 1,268 s each on 16 vCPUs (AMD EPYC, Intel Xeon).", "r²SCAN+rVV10 elastic constants in VASP, 6 runs (99 to 101 atoms): 713 to 2,138 s each on 16 vCPUs (AMD EPYC, Intel Xeon).", "HSE06 levels in VASP, 4 runs (99 to 101 atoms): 231 to 324 s each on 16 vCPUs (AMD EPYC).", "r²SCAN optical spectrum in VASP, 4 runs (99 to 101 atoms): 613 to 938 s each on 16 vCPUs (AMD EPYC, Intel Xeon)."]}